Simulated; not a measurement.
{"formula": "Rb2NaScSb2", "space_group": "Ibam", "property": "orbital make-up of the electronic states", "method": {"name": "r²SCAN+rVV10, with Löwdin's projections of the states", "program": "our DFT code", "known_error": "In our tests on 61 crystals, our DFT code and VASP agreed within 0.05 eV on a centre and 1 point on a share nine times in ten, but another choice of orbitals often changes a share by 10 to 60% of itself, and typically moves a centre by 0.1 eV, or by 0.3 for an early metal's d and 0.7 for a metal's p."}, "notes": ["Our DFT code projects the states on free atoms' orbitals, made orthogonal by Löwdin's method, and our own script averages over energy, so counts and shares are approximate.", "A shell's centre is the mean energy of the middle 80% of its filled states, over all its element's atoms, and its marks are the means around their 10% and 90% points. Its count includes its share of the bonds, so a formally empty shell has one too.", "Energies are from the valence-band top, and states are counted down to −17 eV. A shell may have gaps between its marks, so its centre is a mean and needn't be a level. Weight in a distant band can pull a mark far out, and the centre too.", "The shares of the highest filled and the lowest empty state are means over any states that are degenerate with them. Those within 0.3 eV can differ, since a flatter band nearby can outweigh that state.", "The rest of the states lies in shells that aren't named, such as most elements' outer s, or in no orbital, as between the atoms. Most metals' empty p shells aren't projected on, so their neighbours' counts and shares take in part of that weight.", "The d shell of Sc is wide enough to take in part of the neighbours' states, so its weight in the filled states can be too high.", "These states are calculated without spin–orbit coupling, which would split Rb 4p and Sb 5p.", "The remaining notes are on the crystal's structure and ground state.", "The gap in r²SCAN+rVV10 is typically 20 to 30% too narrow, by our tests."], "structure": {"cell": {"a": 7.317, "b": 16.482, "c": 7.222}, "sites": [["Rb", "8j", 0.2208, 0.1766, 0], ["Na", "4a", 0, 0, 0.25], ["Sc", "4b", 0.5, 0, 0.25], ["Sb", "8j", 0.2167, 0.4038, 0]], "relaxed_in": "r²SCAN+rVV10", "starting_structure": "a calculated one from the Alexandria database"}, "values": {"filled_shells": {"Rb 4p": {"electrons_per_atom": 6.0, "centre_eV": -11.96, "lower_mark_eV": -12.1, "upper_mark_eV": -11.9}, "Sc 3d": {"electrons_per_atom": 1.7, "centre_eV": -1.15, "lower_mark_eV": null, "upper_mark_eV": -0.6}, "Sb 5s": {"electrons_per_atom": 1.7, "centre_eV": -8.09, "lower_mark_eV": -8.4, "upper_mark_eV": -7.6}, "Sb 5p": {"electrons_per_atom": 4.5, "centre_eV": -1.18, "lower_mark_eV": -2.2, "upper_mark_eV": -0.6}}, "shares_within_0.3_eV_of_the_valence_band_top_percent": {"Sb 5p": 91, "Sc 3d": 4, "the rest": 5}, "shares_within_0.3_eV_of_the_conduction_band_bottom_percent": {"Sc 3d": 81, "Sb 5p": 4, "Sb 5s": 1, "the rest": 14}, "shares_of_the_highest_filled_state_percent": {"Sb 5p": 96, "the rest": 4}, "shares_of_the_lowest_empty_state_percent": {"Sc 3d": 70, "Sb 5p": 1, "the rest": 29}}, "ground_state": {"method": "r²SCAN+rVV10", "program": "our DFT code", "energy_above_hull_meV_per_atom": 0, "magnetic_order": "none"}, "notes_on_the_results": {"notes": ["Part of Sc 3d lies far down, among the s bands, which pull its lower mark down to −4.6 eV, so that isn't given as a value.", "The highest energy at which Rb 4p holds most of the states is −11.84 eV, and the next band begins 3.15 eV above that."]}, "run_times": {"this_property": ["Our DFT code, r²SCAN+rVV10 single point with density of states (12 atoms, 4×4×4 k-mesh, 9×9×9 k-mesh for the density of states): 62 s on 16 vCPUs (Intel Xeon)."]}}